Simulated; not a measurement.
{"formula": "CsYSnCl6", "space_group": "P312", "property": "refractive index and optical absorption", "method": {"name": "r²SCAN+rVV10 by independent particles, moved to HSE06's gap, without excitons, local fields, phonons or spin–orbit coupling", "program": "dft", "known_error": "In our tests on 54 crystals with direct gaps over 1.2 eV, it missed the refractive index measured below the gap by 3% on average, while Abbe numbers were about a quarter too high, and absorption near the edge was often only half the measured."}, "notes": ["The onsets rest on HSE06's gap, which is too narrow in such halides, and leave out excitons, which lower a real edge and so take back part of that error. In our tests on five, that gap lay from 1.5 eV under the measured edge of absorption to 0.3 above it.", "Coordinates of k are in the reciprocal axes of the conventional cell.", "The remaining notes are on the crystal's structure and ground state.", "The gap of a halide in r²SCAN+rVV10 is typically 25 to 35% too narrow, by our tests.", "With spin–orbit coupling a gap in r²SCAN+rVV10 is usually too narrow, so it needn't be nearer the real one than the gap without."], "caution": "Some of these results are doubtful; see the notes after them.", "values": {"refractive_index_at_long_wavelengths": 1.75, "electronic_permittivity": 3.06, "refractive_index_at_589_nm": 1.8, "refractive_index_at_589_nm_by_polarisation": {"across c": 1.81, "along c": 1.76}, "birefringence_at_long_wavelengths": 0.044, "birefringence_at_589_nm": 0.053, "abbe_number": 23, "onset_of_direct_absorption_at_1_per_μm_eV": 4.82, "onset_above_band_gap_eV": 0.0, "onset_of_direct_absorption_at_10_per_μm_eV": 4.87, "direct_absorption_at_589_nm_per_μm": 0, "efficiency_of_an_ideal_solar_cell_0.5_μm_thick_by_direct_absorption_percent": 0.0}, "structure": {"cell": {"a": 7.229, "c": 7.199}, "sites": [["Cs", "1a", 0, 0, 0], ["Y", "1d", "1/3", "2/3", 0.5], ["Sn", "1f", "2/3", "1/3", 0.5], ["Cl", "6l", 0.0195, 0.3886, 0.2864]], "relaxed_in": "r²SCAN+rVV10", "starting_structure": "a calculated one from the Alexandria database"}, "ground_state": {"method": "r²SCAN+rVV10", "program": "dft", "energy_above_hull_meV_per_atom": 62, "magnetic_order": "none"}, "notes_on_the_results": {"notes": ["Every transition is moved up by 0.62 eV, which makes the least direct gap 4.82 eV, as in HSE06. That is also its band gap.", "The transition across r²SCAN+rVV10's least direct gap, at a point near k = (0.67, −0.33, 0.25), is allowed: its Kane energy 2|p|²/m is 2.19 eV, as a mean over polarisations (3.3 across c and 0.00 along c).", "Some polarisation reaches 1 per μm at 4.82 eV, and at 4.96 eV all of them do, a spread of 0.14 eV. By axis, it is first reached at 4.82 eV across c and 4.96 eV along c.", "Up to 12 eV, the mean ε₂, smoothed by 0.1 eV, has peaks of 7.5 at 5.1 eV, 5.0 at 7.3 eV and 2.7 at 8.9 eV.", "Spin–orbit coupling, which is left out, narrows the least direct gap by 0.23 eV, and may move the onsets by as much."]}, "run_times": {"this_property": ["HSE06 single point with band energies (9 atoms, 3×3×3 k-mesh, bands at 4 k-points): 30 s on 16 vCPUs (Intel Xeon).", "r²SCAN+rVV10 single point with independent-particle optics (9 atoms, 4×4×4 k-mesh, 99 bands, k·p interpolation between the k-points): 48 s on 4 vCPUs (Intel Xeon).", "r²SCAN+rVV10 single point with independent-particle optics (9 atoms, 4×4×4 k-mesh, 1 k-point for the optics, 31 empty bands): 35 s on 4 vCPUs (Intel Xeon).", "Together these used 14 vCPU-minutes."]}}